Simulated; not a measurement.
{"formula": "CuCd2F8", "space_group": "C2/m", "property": "orbital make-up of the electronic states", "method": {"name": "r²SCAN, with Löwdin's projections of the states", "program": "our DFT code", "known_error": "In our tests on 61 crystals, our DFT code and VASP agreed within 0.05 eV on a centre and 1 point on a share nine times in ten, but another choice of orbitals often changes a share by 10 to 60% of itself, and typically moves a centre by 0.1 eV, or by 0.3 for an early metal's d and 0.7 for a metal's p."}, "notes": ["Our DFT code projects the states on free atoms' orbitals, made orthogonal by Löwdin's method, and our own script averages over energy, so counts and shares are approximate.", "A shell's centre is the mean energy of the middle 80% of its filled states, over all its element's atoms, and its marks are the means around their 10% and 90% points. Its count includes its share of the bonds, so a formally empty shell has one too.", "What a shell has below the lowest energy that is counted, as in the 2s bands of N, O and F, is left out, so its count can be short.", "In our tests against measurement (in arXiv:1505.05245 and arXiv:2007.11150), r²SCAN put the d states of Zn and Cd 1.6 to 3.2 eV too high.", "Energies are from the valence-band top, and states are counted down to −12 eV, or −17 for Cd 4d. A shell may have gaps between its marks, so its centre is a mean and needn't be a level. Weight in a distant band can pull a mark far out, and the centre too.", "The shares of the highest filled and the lowest empty state are means over any states that are degenerate with them. Those within 0.3 eV can differ, since a flatter band nearby can outweigh that state.", "The rest of the states lies in shells that aren't named, such as most elements' outer s, or in no orbital, as between the atoms. Most metals' empty p shells aren't projected on, so their neighbours' counts and shares take in part of that weight.", "The remaining notes are on the crystal's structure and ground state.", "r²SCAN can choose the wrong magnetic order, or give one to a crystal that really has none."], "caution": "The crystal's structure or ground state is in some doubt; see the notes after the results.", "structure": {"cell": {"a": 9.227, "b": 7.071, "c": 4.416, "beta": 109.48}, "sites": [["Cu", "2a", 0, 0, 0], ["Cd", "4i", 0.338, 0, 0.6453], ["F", "4i", 0.1175, 0, 0.7595], ["F", "4i", 0.4078, 0, 0.1945], ["F", "8j", 0.1327, 0.1804, 0.2611]], "relaxed_in": "r²SCAN", "starting_structure": "a calculated one from the Alexandria database"}, "values": {"filled_shells": {"Cu 3d": {"electrons_per_atom": 8.6, "centre_eV": -4.15, "lower_mark_eV": -6.0, "upper_mark_eV": -1.4}, "Cd 4d": {"electrons_per_atom": 9.9, "centre_eV": -4.85, "lower_mark_eV": -5.7, "upper_mark_eV": -2.6}, "F 2p": {"electrons_per_atom": 5.6, "centre_eV": -2.09, "lower_mark_eV": -5.2, "upper_mark_eV": -0.6}}, "shares_within_0.3_eV_of_the_valence_band_top_percent": {"F 2p": 83, "Cd 4d": 11, "Cu 3d": 5, "the rest": 1}, "shares_within_0.3_eV_of_the_conduction_band_bottom_percent": {"F 2p": 65, "Cu 3d": 29, "Cd 4d": 4, "the rest": 2}, "shares_of_the_highest_filled_state_percent": {"F 2p": 85, "Cd 4d": 14, "the rest": 1}, "shares_of_the_lowest_empty_state_percent": {"F 2p": 64, "Cu 3d": 29, "Cd 4d": 4, "the rest": 3}}, "ground_state": {"method": "r²SCAN", "program": "our DFT code", "energy_above_hull_meV_per_atom": 37, "magnetic_order": "antiferromagnetic"}, "notes_on_the_results": {"notes": ["The remaining notes are on the crystal's structure and ground state.", "Without a U, the gap in r²SCAN of a compound with moments on an open d shell can be several times too narrow."]}, "run_times": {"this_property": ["Our DFT code, r²SCAN single point with density of states (22 atoms, 144 k-points, 700-point k-mesh for the density of states, spin-polarised): 1.8 min on 16 vCPUs (Intel Xeon)."]}}